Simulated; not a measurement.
{"formula": "Rb3PuV2O8", "space_group": "P-3m1", "property": "orbital make-up of the electronic states", "method": {"name": "r²SCAN+U (U = 1 eV on Pu and 1 eV on V), with Löwdin's projections of the states", "program": "dft", "known_error": "We haven't tested it with a U on an f shell, and without a U another choice of orbitals often changes a share by 10 to 60% of itself, and typically moves a centre by 0.1 eV, or by 0.3 for an early metal's d and 0.7 for a metal's p."}, "notes": ["The DFT code projects the states on free atoms' orbitals, made orthogonal by Löwdin's method, and our own script averages over energy, so counts and shares are approximate.", "A shell's centre is the mean energy of the middle 80% of its filled states, over all its element's atoms, and its marks are the means around their 10% and 90% points. Its count includes its share of the bonds, so a formally empty shell has one too.", "What a shell has below the lowest energy that is counted, as in the 2s bands of N, O and F, is left out, so its count can be short.", "Energies are from the valence-band top, and states are counted down to −12 eV, or −17 for Rb 4p. A shell may have gaps between its marks, so its centre is a mean and needn't be a level. Weight in a distant band can pull a mark far out, and the centre too.", "The U lowers the filled states of the shell that it acts on and raises the empty ones, so these figures depend on its size.", "In reality the 5f states of Pu are much changed by spin–orbit coupling and by correlation, which are left out, so their figures are only a rough guide.", "The shares of the highest filled and the lowest empty state are means over any states that are degenerate with them. Those within 0.3 eV can differ, since a flatter band nearby can outweigh that state.", "The rest of the states lies in shells that aren't named, such as most elements' outer s, or in no orbital, as between the atoms. Most metals' empty p shells aren't projected on, so their neighbours' counts and shares take in part of that weight.", "The d shell of Pu is wide enough to take in part of the neighbours' states, so its weight in the filled states can be too high.", "These states are calculated without spin–orbit coupling, which would split Rb 4p.", "The remaining notes are on the crystal's structure and ground state.", "With spin–orbit coupling a gap in r²SCAN+U is usually too narrow, so it needn't be nearer the real one than the gap without.", "r²SCAN+U can choose the wrong magnetic order, or give one to a crystal that really has none."], "caution": "The crystal's structure or ground state is in some doubt; see the notes after the results.", "structure": {"cell": {"a": 6.083, "c": 7.903}, "sites": [["Rb", "1a", 0, 0, 0], ["Rb", "2d", "1/3", "2/3", 0.3045], ["Pu", "1b", 0, 0, 0.5], ["V", "2d", "1/3", "2/3", 0.7525], ["O", "2d", "1/3", "2/3", 0.9611], ["O", "6i", 0.1782, 0.8218, 0.6767]], "relaxed_in": "r²SCAN+U (U = 1 eV on Pu and 1 eV on V)", "starting_structure": "a calculated one from the Alexandria database"}, "values": {"filled_shells": {"Rb 4p": {"electrons_per_atom": 5.9, "centre_eV": -11.07, "lower_mark_eV": -11.2, "upper_mark_eV": -11.0}, "Pu 6d": {"electrons_per_atom": 1.2, "centre_eV": -4.76, "lower_mark_eV": -7.6, "upper_mark_eV": -3.2}, "Pu 5f": {"electrons_per_atom": 5.2, "centre_eV": -0.48, "lower_mark_eV": -3.0, "upper_mark_eV": 0.0}, "V 3d": {"electrons_per_atom": 3.0, "centre_eV": -4.96, "lower_mark_eV": -5.6, "upper_mark_eV": -4.2}, "O 2p": {"electrons_per_atom": 4.9, "centre_eV": -3.94, "lower_mark_eV": -5.3, "upper_mark_eV": -2.6}}, "shares_within_0.3_eV_of_the_valence_band_top_percent": {"Pu 5f": 92, "O 2p": 5, "V 3d": 2, "the rest": 1}, "shares_within_0.3_eV_of_the_conduction_band_bottom_percent": {"V 3d": 55, "Pu 5f": 16, "O 2p": 14, "Pu 6d": 9, "the rest": 5}, "shares_of_the_highest_filled_state_percent": {"Pu 5f": 97, "O 2p": 2, "the rest": 1}, "shares_of_the_lowest_empty_state_percent": {"V 3d": 65, "Pu 6d": 17, "O 2p": 13, "the rest": 5}, "other_spins_edge_below_the_valence_band_top_eV": 2.38, "other_spins_edge_above_the_conduction_band_bottom_eV": 0.23, "top_and_bottom_have_opposite_spins": false}, "ground_state": {"method": "r²SCAN+U", "program": "dft", "energy_above_hull_meV_per_atom": 9, "magnetic_order": "ferromagnetic", "kind_of_order_is_decided_in_this_method": false}, "notes_on_the_results": {"notes": ["The highest energy at which Rb 4p holds most of the states is −10.89 eV, and the next band begins 5.15 eV above that.", "The remaining notes are on the crystal's structure and ground state.", "The ground state's moments on plutonium are the spins alone, without the orbital moments that spin–orbit coupling brings. The real moments on plutonium, and their order, may be quite different, or they may vanish.", "The magnetic order is undecided, since the lowest states are too close to rank with confidence.", "The gap depends on the order: in r²SCAN+U and on the same k-points, another state, with opposed spins and no net moment, has a gap that is 0.05 eV wider.", "An order of the f orbitals strains the crystal by up to 0.3% and shifts atoms by up to 0.02 Å, which is averaged out in the structure that is given.", "The electrons with a U may settle in several states, and this is the lowest that a search found in this cell."]}, "run_times": {"this_property": ["r²SCAN+U single point with density of states (14 atoms, 100 k-points, 847-point k-mesh for the density of states, spin-polarised): 39 s on 16 vCPUs (AMD EPYC)."]}}